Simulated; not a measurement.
{"material": "amorphous Al₆₀Si₂₂Ti₁₈ oxide", "nominal_atomic_percent": {"Al": 22.22, "O": 62.96, "Si": 8.15, "Ti": 6.67}, "how_its_cells_were_made": "The learned potential PET-MAD-S 1.6 cooled 6 melts of about 99 atoms (starting temperature 3500 to 4200 K) at 76 to 93 K/ps, with its pressure corrected to DFT's, to 45% of their starting temperature, and then to 300 K in a few ps. VASP, in r²SCAN+rVV10 without spin, then relaxed each glass's atoms and volume at 0 K. Springs kept the hot anions from pairing. So fast a quench leaves more disorder than a real glass has, and the composition may really crystallise or unmix.", "cell": "Number 1 of 6. One cell's values scatter about the glass's.", "atoms_in_the_cell": {"Al": 22, "O": 63, "Si": 8, "Ti": 7}, "structure": {"method": "A learned potential's quench, last relaxed in r²SCAN+rVV10 by our DFT code.", "cubic_cell_side_angstrom": 10.605, "positions_angstrom": {"Al": [[10.36, 9.25, 10.42], [1.18, 10.22, 7.06], [2.09, 9.28, 4.23], [7.23, 6.1, 6.63], [9.7, 4.21, 1.64], [0.72, 6.1, 0.36], [7.58, 2.61, 1.12], [5.25, 1.8, 4.51], [9.23, 7.0, 8.82], [10.37, 1.66, 0.09], [2.27, 7.09, 6.42], [1.87, 0.39, 1.85], [6.42, 8.46, 7.92], [10.51, 3.7, 4.66], [4.83, 1.36, 1.74], [7.35, 7.64, 4.02], [2.94, 1.17, 9.67], [5.45, 2.86, 9.62], [2.15, 8.43, 0.83], [5.68, 0.5, 7.64], [3.39, 9.45, 8.44], [4.67, 9.42, 3.07]], "O": [[0.83, 4.34, 1.01], [0.09, 1.06, 7.37], [8.04, 1.36, 2.23], [1.87, 6.8, 1.72], [6.1, 1.13, 5.98], [6.0, 2.04, 0.54], [3.69, 2.82, 9.53], [9.3, 3.27, 5.89], [8.46, 8.88, 4.37], [1.25, 5.84, 7.0], [10.07, 9.61, 6.38], [2.77, 9.32, 2.46], [3.51, 8.62, 10.13], [4.41, 0.34, 8.92], [7.81, 4.16, 2.04], [4.61, 2.78, 2.86], [6.18, 8.7, 9.64], [8.75, 6.47, 7.31], [3.61, 4.38, 1.13], [2.04, 0.03, 8.59], [10.35, 5.74, 9.35], [3.72, 2.04, 5.33], [8.1, 6.77, 10.29], [5.66, 8.13, 3.85], [0.87, 7.75, 10.33], [7.3, 10.11, 7.8], [2.83, 4.78, 3.61], [7.59, 7.0, 2.38], [2.06, 5.1, 9.41], [9.19, 2.95, 0.35], [6.26, 4.37, 9.98], [1.95, 7.44, 4.69], [5.13, 6.86, 0.47], [3.99, 6.78, 6.2], [5.24, 0.5, 3.24], [1.24, 9.95, 0.57], [1.85, 0.12, 5.53], [9.27, 8.67, 1.06], [9.55, 8.74, 8.82], [7.47, 5.95, 4.77], [4.88, 9.25, 7.3], [0.14, 5.3, 4.01], [0.4, 9.28, 3.82], [6.68, 7.85, 6.18], [5.22, 9.42, 1.4], [0.03, 1.06, 1.78], [6.8, 4.39, 6.88], [2.16, 1.25, 3.32], [3.32, 1.0, 0.89], [1.17, 2.73, 5.33], [6.11, 2.16, 8.18], [5.32, 5.25, 3.05], [3.8, 9.39, 4.71], [9.79, 6.03, 1.4], [9.69, 0.31, 9.8], [9.54, 0.71, 4.34], [6.6, 3.12, 4.57], [9.88, 3.06, 3.12], [1.39, 2.12, 10.22], [0.24, 3.58, 8.02], [2.17, 8.63, 7.26], [6.22, 6.63, 8.2], [8.56, 1.92, 7.76]], "Si": [[0.81, 5.06, 8.31], [4.06, 4.3, 2.68], [9.49, 1.44, 2.91], [2.25, 1.62, 4.88], [9.75, 9.71, 4.72], [8.65, 7.23, 1.23], [9.99, 2.5, 7.17], [5.06, 8.47, 0.15]], "Ti": [[2.36, 3.74, 10.6], [1.62, 6.12, 3.44], [4.87, 8.18, 5.62], [6.9, 4.65, 3.61], [7.14, 2.73, 6.61], [9.1, 10.46, 8.02], [6.33, 6.12, 9.93]]}}, "density": {"method": "The volume that VASP's r²SCAN+rVV10 gave after the learned potential's quench.", "known_error": "It was 4% from the measured density (root mean square) in 45 oxide glasses and dense films.", "g_per_cm3": 3.01}, "thermal_conductivity": {"method": "Calculated by the harmonic theory of Allen and Feldman, in r²SCAN+rVV10 without spin, by our plane-wave PAW DFT code. That relaxed the cell's atoms again at its volume, to 0.003 eV/Å, and found its force constants by perturbation theory, at 500 eV and Γ. They were interpolated to 4×4×4 wavevectors, with the long-ranged forces of the Born charges. A mode's diffusivity sums its couplings to the others by the heat flux, and we gave that sum's delta function a Gaussian's standard deviation of 1.5 meV, which is four spacings of the lower half of the modes. The modes have Bose–Einstein statistics, and the structure is frozen at every temperature. Anharmonicity, the long free paths of sound waves, any electrons' heat and a film's interfaces are left out.", "known_error": "It usually reads low, and it failed its check on films. For about 55 bulk oxide glasses at room temperature, it gave a median 0.8 of the measured value, and 0.65 to 1.1 for eight in ten. About a quarter of those were measured as diffusivities, which we multiplied by our own heat capacities. For 19 oxide and nitride films the median was 0.8 too, but that range was 0.5 to 1.6, and it predicted the changes between one laboratory's films no better than assuming none. In–Zn and In–Ga–Zn oxides read 0.45 to 0.75, and no oxide of Hf or Zr could be checked. Other temperatures are nearly unchecked, and the cold values can be much lower still, as Si₃N₄'s was at 100 K.", "at_300_k_w_per_m_k": 1.14, "along_x_y_and_z_at_300_k_w_per_m_k": [1.05, 1.19, 1.18], "by_temperature_w_per_m_k": {"100 K": 0.482, "150 K": 0.723, "200 K": 0.905, "250 K": 1.04, "300 K": 1.14, "400 K": 1.27, "500 K": 1.34, "600 K": 1.39}}, "dielectric_response": {"method": "Perturbation theory in r²SCAN+rVV10 by our DFT code, on a shifted 2×2×2 mesh, with the ions' part from the harmonic modes at Γ. One soft mode can dominate that part in a cell.", "known_error": "These weren't themselves checked against measurements. In 356 oxide cells both constants were a median 2% above those of a method in VASP, whose static constant erred by about 25% against measured oxides. That one was 1.6 to 1.8 times too high for five of nine films with much La or Zr, and only 0.4 to 0.6 of the four highest measured constants, those of Nb₂O₅, SrTa₂O₆, LaLuO₃ and a bismuth borate.", "electronic_dielectric_constant": 2.99, "static_dielectric_constant": 8.3, "mean_born_charges_e": {"Al": 2.91, "O": -1.88, "Si": 3.31, "Ti": 3.93}}, "run_times": ["r²SCAN+rVV10 relaxation, perturbation theory with a field and Allen–Feldman sums in our DFT code (100 atoms): 423 s on 16 vCPUs (AMD EPYC)."]}